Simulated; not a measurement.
{"material": "amorphous Ge₀.₇Al₀.₃O₁.₈₅ on GaN", "family": "amorphous insulators on GaN and silicon carbide", "design": {"channel": "GaN", "host": "Ge", "guest": "Al", "share": 0.3, "nitrogen": 0}, "what": "one cell of amorphous Ge₀.₇Al₀.₃O₁.₈₅", "formula": "Al12Ge28O74", "method": "Quenched from the melt with the learned potential PET-MAD, which also gave the vibrations, and relaxed with its cell in r²SCAN (our DFT code). The gap with vibrations is from one snapshot, so its difference from the gap at rest is noisy. A gap is at Γ. It passes over one filled level for every 20 anions, and up to as many empty ones that are spread over fewer than ten atoms. The optical permittivity is from r²SCAN in VASP.", "check_against_measurements": {"summary": "Barriers for holes were compared with 18 photoemission values from three groups, mostly of simple oxides on GaN. A change of insulator within one group's values was 0.63 eV off, against 1.03 eV for predicting no change, but among the metal oxides alone it was hardly better than predicting no change. Barriers for electrons failed the same check (1.6 eV off, no better than no change), and oxynitrides, the interface's own dipole and the other properties are unchecked.", "properties": {"barrier for holes": {"bar": "missed, with an error in a change of 0.63 eV, where 0.5 was allowed and predicting no change gives 1.03", "least_change_taken_as_resolved": "0.65 eV"}}, "failed": {"barrier for electrons": "an error in a change of 1.63 eV, against a bar of 0.50 and 1.60 for predicting no change"}}, "known_limit": "Against 12 measured cases on GaN and SiC, ten of this method's conduction edges were within about 0.8 eV, as often high as low. MgO's was about 3 eV too low, and that of an oxide of Al and Ti 1.5 eV too high. So a change in the barrier for electrons between insulators was no better than predicting none.", "caveats": ["By our own rule, a cell is partly crystallised if its cations' strongest Bragg peak is over half a perfect crystal's. Glassy ones have 0.15 to 0.4 of it, and some lie between.", "The hybrid's gaps of these glasses can miss those of real films by about 2 eV either way. Silica's is 9.9 eV against a measured 8.9 (Afanas'ev and Stesmans, 2000), and MgO's barriers on GaN are 2.3 eV for holes and 0.1 for electrons, against a measured 1.2 and 2.8 (Supardan and colleagues, 2019)."], "quench_ps": 14.4, "partly_crystallised": false, "density_g_cm3": 3.194, "optical_permittivity_zz": 2.434, "gap_ev": {"r2scan": 3.554, "hse06": 4.739, "dielectric_dependent_pbe0": 7.205, "dielectric_dependent_pbe0_with_vibrations": 6.832}, "cations": {"Al": {"anions_around": 4.333, "median_bond_angstrom": 1.803}, "Ge": {"anions_around": 4.0, "median_bond_angstrom": 1.751}}, "largest_force_left_ev_angstrom": 0.025, "structure_from_learned_potential": {"lattice_angstrom": [[12.249, 0.0, 0.0], [0.0, 12.249, 0.0], [0.0, 0.0, 12.249]], "sites_fractional": [["O", 0.6531, 0.7039, 0.5829], ["Al", 0.8709, 0.1864, 0.3205], ["O", 0.9172, 0.1565, 0.1824], ["O", 0.9231, 0.0871, 0.9655], ["Ge", 0.9624, 0.6169, 0.6396], ["O", 0.7158, 0.7911, 0.2205], ["Ge", 0.3342, 0.0748, 0.3684], ["O", 0.7769, 0.5298, 0.2403], ["Ge", 0.3856, 0.0897, 0.9477], ["O", 0.6121, 0.8777, 0.9759], ["O", 0.9231, 0.5257, 0.0616], ["Ge", 0.3371, 0.6425, 0.8217], ["O", 0.5209, 0.5171, 0.5415], ["Ge", 0.3919, 0.5657, 0.5836], ["O", 0.336, 0.7245, 0.27], ["O", 0.4956, 0.8941, 0.2254], ["Ge", 0.1186, 0.4397, 0.2105], ["Ge", 0.4936, 0.6071, 0.0134], ["O", 0.3773, 0.5699, 0.9371], ["Ge", 0.4224, 0.6594, 0.3584], ["O", 0.8514, 0.8395, 0.6222], ["O", 0.2222, 0.4295, 0.3083], ["O", 0.9885, 0.6879, 0.5188], ["O", 0.9148, 0.8775, 0.8713], ["O", 0.7814, 0.0817, 0.3438], ["Ge", 0.8793, 0.0161, 0.8534], ["O", 0.3493, 0.7793, 0.8326], ["O", 0.9228, 0.0744, 0.7281], ["Ge", 0.8362, 0.1343, 0.633], ["O", 0.3519, 0.1971, 0.851], ["O", 0.1893, 0.3633, 0.7405], ["Ge", 0.766, 0.7396, 0.6744], ["O", 0.1291, 0.855, 0.8026], ["O", 0.2571, 0.1987, 0.3413], ["O", 0.3503, 0.2671, 0.617], ["O", 0.0567, 0.7011, 0.9665], ["O", 0.4928, 0.8801, 0.5818], ["Al", 0.5415, 0.4228, 0.4293], ["Ge", 0.0562, 0.2003, 0.4965], ["O", 0.148, 0.5252, 0.0984], ["O", 0.7554, 0.0377, 0.5658], ["Ge", 0.7772, 0.9789, 0.4375], ["Ge", 0.2334, 0.3538, 0.6054], ["O", 0.4731, 0.7169, 0.0992], ["Al", 0.5791, 0.8061, 0.507], ["Al", 0.1826, 0.9811, 0.5792], ["Ge", 0.0469, 0.5629, 0.0014], ["O", 0.1282, 0.0667, 0.1488], ["O", 0.5442, 0.7372, 0.3818], ["O", 0.5266, 0.0818, 0.9155], ["O", 0.7151, 0.0701, 0.0687], ["Al", 0.857, 0.0565, 0.0883], ["O", 0.4002, 0.3412, 0.1972], ["O", 0.3002, 0.0046, 0.4923], ["Ge", 0.0216, 0.7853, 0.8543], ["Al", 0.4577, 0.2216, 0.511], ["O", 0.2912, 0.8767, 0.0945], ["O", 0.052, 0.4709, 0.892], ["O", 0.7353, 0.0203, 0.8416], ["Al", 0.4019, 0.9811, 0.5993], ["Al", 0.2651, 0.8908, 0.8129], ["O", 0.0212, 0.18, 0.3528], ["Ge", 0.0625, 0.1744, 0.2024], ["Ge", 0.6802, 0.7604, 0.9343], ["O", 0.7147, 0.7776, 0.7956], ["O", 0.2046, 0.6021, 0.78], ["O", 0.7955, 0.7362, 0.0145], ["O", 0.5392, 0.4977, 0.0883], ["O", 0.0347, 0.498, 0.6577], ["O", 0.5802, 0.2996, 0.5296], ["O", 0.3497, 0.111, 0.0808], ["O", 0.2794, 0.481, 0.5642], ["Ge", 0.3922, 0.8142, 0.1675], ["Al", 0.2617, 0.0117, 0.1364], ["O", 0.6834, 0.4511, 0.6772], ["O", 0.4135, 0.3401, 0.4245], ["O", 0.1247, 0.1094, 0.5747], ["O", 0.8156, 0.6059, 0.6346], ["O", 0.6912, 0.4831, 0.448], ["Ge", 0.6476, 0.0166, 0.9568], ["O", 0.4656, 0.1109, 0.6338], ["Al", 0.5021, 0.4382, 0.2067], ["Al", 0.6708, 0.5501, 0.5765], ["O", 0.8298, 0.3188, 0.3361], ["Ge", 0.8306, 0.7992, 0.141], ["O", 0.3638, 0.668, 0.489], ["Ge", 0.4282, 0.208, 0.7362], ["O", 0.6054, 0.3781, 0.2947], ["O", 0.4706, 0.5273, 0.3244], ["O", 0.0997, 0.3049, 0.1623], ["O", 0.2993, 0.9901, 0.903], ["Ge", 0.6434, 0.3194, 0.6614], ["O", 0.9256, 0.7082, 0.2027], ["O", 0.2964, 0.9855, 0.2727], ["Ge", 0.3211, 0.3246, 0.3108], ["O", 0.7505, 0.2313, 0.6897], ["O", 0.1314, 0.3216, 0.5109], ["O", 0.004, 0.496, 0.2762], ["O", 0.5965, 0.6463, 0.9224], ["Ge", 0.9072, 0.5681, 0.1972], ["O", 0.9622, 0.6906, 0.7609], ["O", 0.6619, 0.8935, 0.4182], ["Al", 0.6065, 0.8377, 0.2877], ["O", 0.8973, 0.9001, 0.4189], ["O", 0.4236, 0.5996, 0.7151], ["Ge", 0.1236, 0.4859, 0.7724], ["O", 0.9162, 0.202, 0.5313], ["O", 0.8875, 0.926, 0.1348], ["O", 0.4605, 0.1207, 0.4116], ["Ge", 0.7407, 0.4235, 0.3252], ["O", 0.0853, 0.885, 0.5535], ["O", 0.5386, 0.2935, 0.7559], ["Ge", 0.9614, 0.8303, 0.5258], ["O", 0.284, 0.9531, 0.6812]]}, "structure_after_r2scan": {"lattice_angstrom": [[11.981, -0.031, -0.374], [-0.031, 12.34, 0.246], [-0.374, 0.246, 12.469]], "sites_fractional": [["O", 0.6447, 0.704, 0.5809], ["Al", 0.8624, 0.1904, 0.3096], ["O", 0.9188, 0.1579, 0.1831], ["O", 0.9363, 0.0812, 0.9664], ["Ge", 0.9612, 0.624, 0.6429], ["O", 0.7282, 0.8007, 0.2296], ["Ge", 0.3332, 0.0777, 0.3746], ["O", 0.7726, 0.5327, 0.2363], ["Ge", 0.3917, 0.0784, 0.9438], ["O", 0.6048, 0.8831, 0.9607], ["O", 0.9184, 0.5289, 0.056], ["Ge", 0.3441, 0.6271, 0.8038], ["O", 0.5259, 0.5137, 0.5379], ["Ge", 0.3945, 0.5598, 0.5734], ["O", 0.3331, 0.7107, 0.2518], ["O", 0.4992, 0.8654, 0.1905], ["Ge", 0.117, 0.4407, 0.2138], ["Ge", 0.4786, 0.6119, 0.0093], ["O", 0.3852, 0.5477, 0.9177], ["Ge", 0.4202, 0.6569, 0.3529], ["O", 0.836, 0.8445, 0.6212], ["O", 0.222, 0.4318, 0.3167], ["O", 0.9741, 0.6981, 0.522], ["O", 0.9246, 0.876, 0.87], ["O", 0.7677, 0.0916, 0.3385], ["Ge", 0.887, 0.0135, 0.8555], ["O", 0.3653, 0.7621, 0.7975], ["O", 0.9248, 0.068, 0.7291], ["Ge", 0.8322, 0.1337, 0.6353], ["O", 0.3418, 0.1755, 0.8387], ["O", 0.1922, 0.3658, 0.7401], ["Ge", 0.7574, 0.7414, 0.6776], ["O", 0.1476, 0.8588, 0.819], ["O", 0.2506, 0.1991, 0.3423], ["O", 0.3496, 0.268, 0.6201], ["O", 0.0634, 0.6958, 0.9648], ["O", 0.4939, 0.885, 0.57], ["Al", 0.5462, 0.4195, 0.4342], ["Ge", 0.0479, 0.2023, 0.5034], ["O", 0.1498, 0.5206, 0.1007], ["O", 0.7434, 0.0472, 0.5607], ["Ge", 0.7659, 0.9914, 0.4365], ["Ge", 0.2312, 0.3566, 0.6077], ["O", 0.3997, 0.7208, 0.0423], ["Al", 0.5741, 0.8089, 0.4985], ["Al", 0.1811, 0.9828, 0.5857], ["Ge", 0.0464, 0.5591, 0.9992], ["O", 0.1323, 0.0709, 0.1765], ["O", 0.5423, 0.7389, 0.3757], ["O", 0.5362, 0.1016, 0.9253], ["O", 0.7286, 0.0589, 0.066], ["Al", 0.8739, 0.0537, 0.0881], ["O", 0.3916, 0.3443, 0.2034], ["O", 0.2901, 0.0037, 0.4911], ["Ge", 0.0343, 0.7873, 0.8548], ["Al", 0.4591, 0.2225, 0.522], ["O", 0.2627, 0.8845, 0.1054], ["O", 0.0547, 0.4699, 0.893], ["O", 0.7392, 0.0191, 0.8419], ["Al", 0.406, 0.9842, 0.597], ["Al", 0.2891, 0.8787, 0.8084], ["O", 0.0137, 0.1809, 0.3611], ["Ge", 0.0665, 0.1781, 0.2216], ["Ge", 0.6771, 0.7667, 0.9343], ["O", 0.7117, 0.7677, 0.7984], ["O", 0.2022, 0.5995, 0.7686], ["O", 0.7955, 0.7512, 0.0211], ["O", 0.5271, 0.5231, 0.1097], ["O", 0.0243, 0.4994, 0.6611], ["O", 0.5851, 0.2999, 0.5386], ["O", 0.334, 0.1075, 0.0606], ["O", 0.2766, 0.4788, 0.5528], ["Ge", 0.3742, 0.8048, 0.1468], ["Al", 0.2624, 0.018, 0.1446], ["O", 0.6914, 0.4494, 0.6806], ["O", 0.4148, 0.3371, 0.4291], ["O", 0.124, 0.1103, 0.5802], ["O", 0.8117, 0.6109, 0.6433], ["O", 0.7004, 0.4832, 0.4518], ["Ge", 0.6535, 0.0184, 0.9526], ["O", 0.4691, 0.1113, 0.6405], ["Al", 0.4936, 0.4438, 0.2152], ["Al", 0.6764, 0.5491, 0.5775], ["O", 0.8314, 0.3229, 0.3305], ["Ge", 0.8382, 0.8055, 0.1473], ["O", 0.3662, 0.667, 0.48], ["Ge", 0.4298, 0.2025, 0.7395], ["O", 0.6034, 0.3814, 0.3027], ["O", 0.4667, 0.525, 0.3303], ["O", 0.0989, 0.3064, 0.1724], ["O", 0.3606, 0.9524, 0.9024], ["Ge", 0.6479, 0.319, 0.6714], ["O", 0.9316, 0.7046, 0.2018], ["O", 0.3364, 0.9987, 0.2695], ["Ge", 0.3182, 0.3256, 0.3163], ["O", 0.7554, 0.2268, 0.7003], ["O", 0.1231, 0.3234, 0.5146], ["O", 0.0015, 0.4934, 0.2715], ["O", 0.5938, 0.6521, 0.9385], ["Ge", 0.9033, 0.5684, 0.1888], ["O", 0.9721, 0.7016, 0.7558], ["O", 0.6539, 0.899, 0.41], ["Al", 0.6077, 0.8348, 0.2809], ["O", 0.8934, 0.9206, 0.4297], ["O", 0.4273, 0.5762, 0.7065], ["Ge", 0.1215, 0.4824, 0.7742], ["O", 0.9089, 0.2056, 0.5377], ["O", 0.908, 0.9261, 0.1429], ["O", 0.4598, 0.1205, 0.4311], ["Ge", 0.7428, 0.4297, 0.329], ["O", 0.0804, 0.885, 0.5764], ["O", 0.5408, 0.291, 0.7598], ["Ge", 0.9514, 0.839, 0.5362], ["O", 0.2937, 0.9549, 0.6823]]}, "run_times": ["r²SCAN and HSE06 on the channel's crystal in our DFT code (4 atoms): 11 s on 16 vCPUs (Intel Xeon).", "melt, quench and vibrations of the glass with PET-MAD, 6 runs (114 atoms): 1,152 to 2,386 s each on 4 vCPUs (AMD EPYC, Intel Xeon).", "r²SCAN relaxation of the glass in our DFT code, 6 runs (114 atoms): 178 to 1,010 s each on 16 vCPUs (Intel Xeon).", "levels of the glass in our DFT code, once with HSE06 and twice with dielectric-dependent PBE0, 6 runs (114 atoms): 486 to 1,150 s each on 16 vCPUs (AMD EPYC, Intel Xeon).", "melt and quench of the insulator on the channel with PET-MAD, 10 runs (291 atoms): 1,001 to 6,511 s each on 16 vCPUs (AMD EPYC, Intel Xeon).", "r²SCAN relaxation of the stack in our DFT code, 10 runs (381 atoms): 354 to 952 s each on 16 vCPUs (AMD EPYC, Intel Xeon)."]}